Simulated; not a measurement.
{"formula": "Tl3Er2TmS6", "space_group": "C2/m", "property": "orbital make-up of the electronic states", "method": {"name": "r²SCAN+rVV10, with Löwdin's projections of the states", "program": "our DFT code", "known_error": "In our tests on 61 crystals, our DFT code and VASP agreed within 0.05 eV on a centre and 1 point on a share nine times in ten, but another choice of orbitals often changes a share by 10 to 60% of itself, and typically moves a centre by 0.1 eV, or by 0.3 for an early metal's d and 0.7 for a metal's p."}, "notes": ["Our DFT code projects the states on free atoms' orbitals, made orthogonal by Löwdin's method, and our own script averages over energy, so counts and shares are approximate.", "A shell's centre is the mean energy of the middle 80% of its filled states, over all its element's atoms, and its marks are the means around their 10% and 90% points. Its count includes its share of the bonds, so a formally empty shell has one too.", "Energies are from the valence-band top, and states are counted down to −17 eV. A shell may have gaps between its marks, so its centre is a mean and needn't be a level. Weight in a distant band can pull a mark far out, and the centre too.", "The shares of the highest filled and the lowest empty state are means over any states that are degenerate with them. Those within 0.3 eV can differ, since a flatter band nearby can outweigh that state.", "The rest of the states lies in shells that aren't named, such as most elements' outer s, or in no orbital, as between the atoms. Most metals' empty p shells aren't projected on, so their neighbours' counts and shares take in part of that weight.", "The d shells of Er and Tm are wide enough to take in part of the neighbours' states, so their weight in the filled states can be too high.", "These states are calculated without spin–orbit coupling, which would split Tl 6p.", "The remaining notes are on the crystal's structure and ground state.", "Er and Tm are calculated as trivalent, with their 4f electrons held in the core, so those moments and levels are left out. Their PAW files are pslibrary's, regenerated with an added f projector that was set by agreement with VASP.", "Tm's empty 4f level may really lie below the conduction band, and narrow the gap.", "The gap in r²SCAN+rVV10 is typically 20 to 30% too narrow, by our tests.", "With spin–orbit coupling a gap in r²SCAN+rVV10 is usually too narrow, so it needn't be nearer the real one than the gap without.", "The ground state's values with spin–orbit coupling are our DFT code's without it, plus the changes that VASP finds in r²SCAN, since our DFT code can't add it with our PAW files that hold 4f electrons in the core."], "caution": "The crystal's structure or ground state is in some doubt; see the notes after the results.", "values": {"filled_shells": {"Tl 6s": {"electrons_per_atom": 1.9, "centre_eV": -4.66, "lower_mark_eV": -6.4, "upper_mark_eV": -1.4}, "Tl 6p": {"electrons_per_atom": 0.9, "centre_eV": null, "lower_mark_eV": null, "upper_mark_eV": -2.3}, "Er 5d": {"electrons_per_atom": 1.8, "centre_eV": null, "lower_mark_eV": null, "upper_mark_eV": -1.8}, "Tm 5d": {"electrons_per_atom": 1.8, "centre_eV": null, "lower_mark_eV": null, "upper_mark_eV": -1.8}, "S 3p": {"electrons_per_atom": 4.7, "centre_eV": -2.69, "lower_mark_eV": -4.4, "upper_mark_eV": -1.4}}, "shares_within_0.3_eV_of_the_valence_band_top_percent": {"S 3p": 77, "Tl 6s": 19, "Er 5d": 1, "Tl 6p": 1, "the rest": 2}, "shares_within_0.3_eV_of_the_conduction_band_bottom_percent": {"Tl 6p": 64, "S 3p": 14, "Er 5d": 4, "Tm 5d": 2, "Tl 6s": 1, "the rest": 14}, "shares_of_the_highest_filled_state_percent": {"S 3p": 78, "Tl 6s": 20, "the rest": 2}, "shares_of_the_lowest_empty_state_percent": {"Tl 6p": 68, "S 3p": 18, "the rest": 14}}, "structure": {"cell": {"a": 6.821, "b": 11.816, "c": 7.803, "beta": 106.95}, "sites": [["Tl", "2a", 0, 0, 0], ["Tl", "4g", 0, 0.3331, 0], ["Er", "4h", 0, 0.1667, 0.5], ["Tm", "2d", 0, 0.5, 0.5], ["S", "4i", 0.2339, 0, 0.6978], ["S", "8j", 0.2319, 0.334, 0.6975]], "relaxed_in": "r²SCAN+rVV10", "starting_structure": "a calculated one from the Alexandria database"}, "ground_state": {"method": "r²SCAN+rVV10", "program": "our DFT code", "energy_above_hull_meV_per_atom": 0, "magnetic_order_without_4f_moments": "none"}, "notes_on_the_results": {"notes": ["Part of Tl 6p lies far down, among the s bands, which pull its lower mark down to −12.6 eV, and can pull its centre too, which comes out at −5.25 eV, so neither is given as a value.", "Part of Er 5d lies far down, among the s bands, which pull its lower mark down to −12.5 eV, and can pull its centre too, which comes out at −4.19 eV, so neither is given as a value.", "Part of Tm 5d lies far down, among the s bands, which pull its lower mark down to −12.5 eV, and can pull its centre too, which comes out at −4.23 eV, so neither is given as a value.", "The remaining notes are on the crystal's structure and ground state.", "The ground state's band edges weren't searched for again with spin–orbit coupling, so its gap with that may be too wide."]}, "run_times": {"this_property": ["Our DFT code, r²SCAN+rVV10 single point with density of states (12 atoms, 100 k-points, 800-point k-mesh for the density of states): 32 s on 16 vCPUs (AMD EPYC)."]}}